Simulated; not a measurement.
{"formula": "Nb2BN", "space_group": "Cmcm", "property": "Seebeck coefficient against doping and temperature", "of": {"carriers": "electrons"}, "method": {"name": "Boltzmann equation at a constant relaxation time, on r²SCAN's bands with spin–orbit coupling", "program": "The DFT code and BoltzTraP2 26.3.1", "known_error": "In our tests on six undoped semimetals at 300 K, it had the wrong sign in four, and missed the measured coefficients by 9 to 177 μV/K. In later tests with the DFT code on ScAs and WSi₂, whose bands overlap by over 1 eV, it had the right signs, and missed their small coefficients by up to 7 μV/K. Our only test on a doped crystal whose bands overlap by over 0.1 eV in r²SCAN was Cu₃SbSe₄, which is really a semiconductor, and there it missed measured coefficients by up to 340 μV/K."}, "notes": ["Each mass is that of one parabolic band with as many electrons and the same conductivity or Seebeck coefficient. Those are of the electrons alone, and count the undoped crystal's own among them.", "The values without an axis are for grains of all orientations side by side.", "While one sign of carrier conducts, the coefficient depends on how the relaxation time changes with energy, and not on its length. The second set of values has scattering in proportion to the density of states, which in doped crystals missed measurements by more, nearly always falling short, and sometimes had the wrong sign. Among undoped semimetals it had the measured sign in CoSi, NbP, NbAs, TaAs and ScAs, but on r²SCAN's bands not in Fe₂VAl.", "Doping only moves the Fermi level in the static crystal's bands, which is crude at 10²¹ per cm³. Phonon drag and polarons are left out, and whether the crystal can be so doped or so heated isn't calculated."], "caution": "Some of these results are doubtful; see the notes after them.", "values": {"seebeck_coefficient_microvolt_per_K": null}, "structure": {"cell": {"a": 3.166, "b": 17.91, "c": 3.115}, "sites": [["Nb", "4c", 0, 0.073, 0.25], ["Nb", "4c", 0, 0.3187, 0.25], ["B", "4c", 0, 0.4728, 0.25], ["N", "4c", 0, 0.1944, 0.25]], "relaxed_in": "r²SCAN", "starting_structure": "a calculated one from the Open Quantum Materials Database"}, "ground_state": {"method": "r²SCAN", "program": "dft", "energy_above_hull_meV_per_atom": 33, "magnetic_order": "none"}, "notes_on_the_results": {"notes": ["The interpolation puts a band edge 98 meV beyond every calculated level, which is more than our check allows. So the figures are only a guide, and aren't counted as this crystal's values.", "The undoped crystal's own electrons and holes change the coefficient by 10 μV/K or more up to 10²¹ per cm³ at 300 K, up to 10²¹ at 600 K and up to 10²¹ at 900 K, and the second set's often at heavier doping and lower temperature too. Those values hang on the overlap, and on giving electrons and holes the same relaxation time. r²SCAN can close a real gap.", "The bands have an overlap of 1.73 eV, against an overlap of 1.60 eV without spin–orbit coupling. A narrow gap or an overlap can change much with the method, and these results with it.", "Within 0.3 eV of their bottom, the conduction bands have minima at a point near k = (0.13, 0, 0.02) (2 valleys) and at a point near k = (0.04, 0.89, 0.17) (4 valleys, 0.23 eV higher). Here k is in the reciprocal axes of the conventional cell. Valleys with a barrier of under 15 meV between them count as one.", "BoltzTraP2 interpolated the bands from 608 k-points that symmetry leaves distinct, and misses further points in and around the overlap by about 10 meV.", "If the real crystal has a gap, even HSE06 may leave it too narrow or closed, since the structure was relaxed without one, which can move the bonds that set it.", "The undoped values hang on the overlap, and the coefficient above all on the assumption that electrons and holes have the same relaxation time.", "The highest power factor is sought among the dopings of 10¹⁷ to 10²¹ per cm³ that give the coefficient the carriers' own sign, and leave the Fermi level within 0.5 eV of the overlap. At 300, 600 and 900 K it is still rising at one of those limits. At 300, 600 and 900 K its coefficient is under 100 μV/K in size, so the carriers' own conduction of heat would leave a poor thermoelectric."]}, "run_times": {"this_property": ["r²SCAN+SOC single point with band energies, 3 runs (8 atoms, 640 k-points): from 15 s (bands at 96 k-points) to 23 s (bands at 261 k-points) on 16 vCPUs (AMD EPYC), summing to 58 s.", "BoltzTraP2, band interpolation and Boltzmann transport (8 atoms, 11 bands, 608 irreducible k-points): 11 s on 4 vCPUs (AMD EPYC).", "BoltzTraP2, band interpolation and search for valleys (8 atoms, 11 bands, 608 irreducible k-points): 8 s on 4 vCPUs (AMD EPYC).", "Together these used 17 vCPU-minutes."]}}